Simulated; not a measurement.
{"formula": "Pd5B2", "space_group": "C2/c", "property": "phonon spectrum", "method": {"name": "harmonic phonons by finite displacements in r²SCAN", "program": "The DFT code for the forces and phonopy 4.13 for the interpolation, with our own scripts for the force constants and sums", "known_error": "In our tests on crystals that r²SCAN makes metals without moments, the entropy at 298 K was typically 2% from the measured one and at worst 13% too low (13 crystals), the highest optical frequency at Γ, without any longitudinal shift, typically 4% and at worst 14% (14), and the zone's boundary wasn't tested."}, "notes": ["The force constants are from frozen waves at 14 distinct wavevectors, on a superlattice that is at least 14 Å across.", "The k-mesh stands for a supercell 39 Å across, and not the 48 or more that we aim at in a metal, to keep within our limits on one calculation's memory and time.", "The electrons are smeared by 0.15 eV, which weakens any anomaly that comes from the Fermi surface.", "The sums over the modes are given whether or not the crystal survives to each temperature, and leave out anharmonicity, thermal expansion and the electrons' part.", "The k-points can move a metal's low modes far: in our tests a denser mesh raised one by half in one metal, and made a large imaginary one real in another.", "An instability that the Fermi surface causes between the calculated wavevectors could be missed, as could a weak one to a uniform strain.", "The Debye temperature is that of a Debye spectrum with the same mean frequency, and can lie far from the usual one, which rests on the sound waves.", "The dispersion's lines are in the reciprocal axes of the conventional cell, and run from Γ up to the wave that doubles the primitive cell. A point with * is interpolated, which is least sure for the lowest branches, and can make a real mode imaginary.", "Wavevectors q are in the reciprocal axes of the conventional cell."], "values": {"has_imaginary_modes": false, "highest_frequency_cm-1": 545, "optical_frequencies_at_gamma_cm-1": [73, 75, 76, 102, 104, 106, 109, 109, 115, 117, 126, 140, 144, 145, 157, 162, 165, 170, 171, 172, 184, 187, 192, 207, 209, 228, 229, 253, 281, 296, 379, 408, 413, 438, 438, 493, 508, 511, 541], "frequencies_at_zone_boundary_cm-1": {"q = (1, 0, 0)": [42, 47, 51, 55, 58, 92, 92, 105, 107, 108, 114, 115, 124, 128, 135, 142, 145, 149, 159, 166, 166, 172, 178, 181, 186, 188, 206, 219, 228, 230, 279, 281, 293, 349, 400, 417, 431, 445, 498, 509, 510, 545], "q = (0, 0, 1/2)": [64, 64, 73, 73, 94, 94, 110, 110, 120, 120, 123, 123, 132, 132, 136, 136, 144, 144, 152, 152, 159, 159, 174, 174, 198, 198, 199, 199, 230, 230, 277, 277, 319, 319, 449, 449, 455, 455, 481, 481, 502, 502], "q = (1/2, 1/2, 0)": [64, 69, 73, 78, 82, 86, 94, 96, 102, 107, 115, 122, 124, 124, 129, 136, 137, 139, 154, 157, 163, 174, 175, 183, 185, 196, 200, 211, 219, 237, 268, 277, 291, 364, 436, 444, 463, 472, 480, 486, 486, 513], "q = (1, 0, 1/2)": [68, 68, 80, 80, 86, 86, 94, 94, 104, 104, 130, 130, 136, 136, 142, 142, 148, 148, 152, 152, 161, 161, 176, 176, 190, 190, 211, 211, 222, 222, 274, 274, 317, 317, 449, 449, 457, 457, 487, 487, 500, 500], "q = (1/2, 1/2, 1/2)": [69, 79, 89, 91, 93, 99, 101, 108, 110, 112, 118, 121, 124, 131, 131, 136, 146, 148, 149, 155, 156, 163, 170, 183, 184, 192, 194, 197, 227, 232, 271, 284, 312, 324, 414, 416, 419, 421, 518, 522, 530, 532]}, "dispersion_cm-1": {"(ζ, 0, 0)": {"ζ = 0": [0, 0, 0, 73, 75, 76, 102, 104, 106, 109, 109, 115, 117, 126, 140, 144, 145, 157, 162, 165, 170, 171, 172, 184, 187, 192, 207, 209, 228, 229, 253, 281, 296, 379, 408, 413, 438, 438, 493, 508, 511, 541], "ζ = 1/2": [23, 30, 62, 65, 67, 71, 96, 98, 106, 106, 112, 115, 120, 135, 135, 143, 151, 152, 162, 168, 168, 173, 175, 179, 183, 191, 207, 213, 229, 230, 267, 279, 294, 366, 404, 415, 434, 443, 496, 507, 510, 543], "ζ = 1": [42, 47, 51, 55, 58, 92, 92, 105, 107, 108, 114, 115, 124, 128, 135, 142, 145, 149, 159, 166, 166, 172, 178, 181, 186, 188, 206, 219, 228, 230, 279, 281, 293, 349, 400, 417, 431, 445, 498, 509, 510, 545]}, "(0, ζ, 0)": {"ζ = 0": [0, 0, 0, 73, 75, 76, 102, 104, 106, 109, 109, 115, 117, 126, 140, 144, 145, 157, 162, 165, 170, 171, 172, 184, 187, 192, 207, 209, 228, 229, 253, 281, 296, 379, 408, 413, 438, 438, 493, 508, 511, 541], "ζ = 1/2": [47, 72, 75, 80, 84, 92, 93, 95, 105, 108, 114, 121, 123, 125, 129, 136, 140, 142, 146, 157, 160, 171, 179, 183, 185, 201, 202, 209, 216, 237, 267, 277, 293, 365, 436, 445, 461, 474, 480, 485, 486, 513], "ζ = 1": [42, 47, 51, 55, 58, 92, 92, 105, 107, 108, 114, 115, 124, 128, 135, 142, 145, 149, 159, 166, 166, 172, 178, 181, 186, 188, 206, 219, 228, 230, 279, 281, 293, 349, 400, 417, 431, 445, 498, 509, 510, 545]}, "(0, 0, ζ)": {"ζ = 0": [0, 0, 0, 73, 75, 76, 102, 104, 106, 109, 109, 115, 117, 126, 140, 144, 145, 157, 162, 165, 170, 171, 172, 184, 187, 192, 207, 209, 228, 229, 253, 281, 296, 379, 408, 413, 438, 438, 493, 508, 511, 541], "ζ = 1/4*": [36, 39, 73, 79, 82, 92, 94, 104, 110, 112, 116, 118, 124, 127, 135, 138, 149, 149, 155, 159, 170, 172, 173, 183, 188, 190, 202, 209, 228, 229, 262, 289, 290, 359, 420, 426, 449, 458, 484, 491, 502, 532], "ζ = 1/2": [64, 64, 73, 73, 94, 94, 110, 110, 120, 120, 123, 123, 132, 132, 136, 136, 144, 144, 152, 152, 159, 159, 174, 174, 198, 198, 199, 199, 230, 230, 277, 277, 319, 319, 449, 449, 455, 455, 481, 481, 502, 502]}}, "density_of_states": {"bin_width_cm-1": 40, "percent_of_modes": [1, 8, 19, 20, 16, 8, 3, 4, 2, 1, 6, 5, 6, 2]}, "mean_frequency_cm-1": 217, "mean_frequency_by_element_cm-1": {"Pd": 144, "B": 399}, "debye_temperature_of_the_mean_frequency_K": 417, "widest_gap_cm-1": 21, "branch_groups": [{"branches": 30, "range_cm-1": [0, 237], "kinetic_energy_percent": {"Pd": 97}}, {"branches": 4, "range_cm-1": [253, 379], "kinetic_energy_percent": {"B": 87, "Pd": 13}}, {"branches": 8, "range_cm-1": [400, 545], "kinetic_energy_percent": {"B": 96}}], "zero_point_energy_meV_per_atom": 40.4, "vibrational_free_energy_meV_per_atom": {"50 K": 40, "100 K": 37, "200 K": 20, "298 K": -6, "600 K": -129, "1000 K": -349}, "vibrational_entropy_J_per_K_mol_atoms": {"50 K": 2.9, "100 K": 9.8, "200 K": 21.6, "298 K": 30.1, "600 K": 46.4, "1000 K": 58.9}, "isochoric_heat_capacity_J_per_K_mol_atoms": {"50 K": 6.4, "100 K": 13.7, "200 K": 19.9, "298 K": 22.2, "600 K": 24.2, "1000 K": 24.7}, "isochoric_specific_heat_at_298_K_J_per_g_K": 0.281, "mean_on_site_force_constant_N_per_m": {"Pd": 154, "B": 109}, "rms_displacement_along_one_axis_at_298_K_Å": {"Pd": 0.077, "B": 0.097}, "rms_displacement_along_one_axis_at_0_K_Å": {"Pd": 0.036, "B": 0.067}, "rms_displacement_by_axis_at_298_K_Å": {"Pd": {"a": 0.079, "b": 0.079, "c": 0.074}, "B": {"a": 0.115, "b": 0.091, "c": 0.081}}}, "structure": {"cell": {"a": 12.866, "b": 4.96, "c": 5.492, "beta": 97.11}, "sites": [["Pd", "4e", 0, 0.0689, 0.25], ["Pd", "8f", 0.0962, 0.4089, 0.9193], ["Pd", "8f", 0.2121, 0.0708, 0.3149], ["B", "8f", 0.1144, 0.2014, 0.5782]], "relaxed_in": "r²SCAN", "starting_structure": "a measured one from the Crystallography Open Database"}, "ground_state": {"method": "r²SCAN", "program": "dft", "energy_above_hull_meV_per_atom": 8, "magnetic_order": "none"}, "notes_on_the_results": {"notes": ["The zone's boundary is listed only where a wave doubles the cell. The softest mode there has 96% of its kinetic energy on Pd, and moves the atoms mostly along b. Pd moves furthest."]}, "run_times": {"this_property": ["r²SCAN single point, 228 runs: from 14 s (14 atoms, 288 k-points) to 3.2 min (56 atoms, 72 k-points) on 16 vCPUs, summing to 4.8 h.", "phonopy, phonon spectrum and thermal properties from given force constants (14 atoms): 3 s on 4 vCPUs (AMD EPYC).", "phonopy, phonon density of states from given force constants (14 atoms): 3 s on 4 vCPUs (AMD EPYC).", "phonopy, phonon dispersion from given force constants (14 atoms): 2 s on 4 vCPUs (AMD EPYC).", "Together these used 77 vCPU-hours."]}}